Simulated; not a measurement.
{"formula": "NaGeS2", "space_group": "P2/m", "property": "relaxed structure and formation energy", "method": {"name": "r²SCAN", "program": "dft", "known_error": "On compounds other than oxides and halides in our tests, it missed measured formation enthalpies by 0.06 eV per atom and volumes by 1.6% on average. Its competing phases and elements may have used any of our builds. Put on one zero, their energies agreed within 0.13 meV per atom in nine of ten, but about one magnetic run in fifty ended in another state."}, "notes": ["A learned potential took the relaxation's first steps, and DFT finished it. No distortion of lower symmetry was looked for, except any that an order of spins or orbitals brings, so the crystal may be unstable against one.", "The hull is built from a list of measured and predicted phases of these elements, in the same method. Most of those were relaxed by a learned potential and then loosely by DFT, which in a few left the potential's cell as it was.", "A label such as Na1 counts that element's sites, in the structure's order.", "The formation energy is relative to bcc Na, diamond Ge and orthorhombic S₈.", "The gap in r²SCAN is typically 20 to 30% too narrow, by our tests."], "values": {"formation_energy_eV_per_atom": -0.822, "energy_above_hull_meV_per_atom": 15, "cohesive_energy_eV_per_atom": 3.54, "band_gap_eV": 1.38, "gap_is_direct": true, "least_direct_gap_eV": 1.38, "density_g_per_cm3": 2.78, "volume_Å3_per_atom": 23.9, "magnetic_order": "none", "dimensions_of_bonding": 3, "is_polar": false, "nearest_neighbours_Å": {"Ge–S": 2.15, "Na–S": 2.81}, "neighbours": {"Na1": "6 S (4 at 2.81 and 2 at 3.18 Å) [NaS₆ octahedron, uneven bonds, angles 76 to 104°]", "Na2": "6 S (4 at 2.84 and 2 at 3.13 Å) [NaS₆ octahedron, uneven bonds, angles 79 to 101°]", "Ge": "3 S (1 at 2.15 and 2 at 2.31 Å) and 1 Ge at 2.43 Å [GeS₃, with angles of 103 and 112°]", "S1": "2 Ge at 2.31 Å (103° apart) and 2 Na at 3.13 and 3.18 Å", "S2": "1 Ge at 2.15 Å and 4 Na (2 at 2.81 and 2 at 2.84 Å)"}, "shortest_distances_of_other_pairs_Å": {"Na–Ge": 3.52, "Na–Na": 3.62}, "lowest_mixture_of_other_formulas": [{"formula": "Na2Ge2S5", "space_group": "Pna2_1", "share_of_atoms": 0.675, "formation_energy_eV_per_atom": -0.816, "structure_is_by_analogy": true}, {"formula": "Na4Ge2S5", "space_group": "P-1", "share_of_atoms": 0.275, "formation_energy_eV_per_atom": -1.043, "structure_is_by_analogy": true}, {"formula": "Ge", "share_of_atoms": 0.05}], "energy_above_that_mixture_meV_per_atom": 15}, "structure": {"cell": {"a": 6.79, "b": 3.621, "c": 8.381, "beta": 111.91}, "sites": [["Na", "1a", 0, 0, 0], ["Na", "1g", 0.5, 0, 0.5], ["Ge", "2n", 0.0462, 0.5, 0.6549], ["S", "2m", 0.2689, 0, 0.7606], ["S", "2n", 0.2183, 0.5, 0.2632]], "relaxed_in": "r²SCAN", "before_relaxation": {"source": "a calculated one from the Alexandria database", "space_group": "P2/m", "cell": {"a": 6.905, "b": 3.652, "c": 8.553, "beta": 112.7}, "sites": [["Na", "1a", 0, 0, 0], ["Na", "1g", 0.5, 0, 0.5], ["Ge", "2n", 0.0471, 0.5, 0.6544], ["S", "2m", 0.2697, 0, 0.7603], ["S", "2n", 0.2144, 0.5, 0.2649]]}}, "notes_on_the_results": {"notes": ["Through its 6 S, Na1 shares edges with 4 Na and 4 Ge, and corners with 6 Na (Na–S–Na 169 to 176°). Through its 6 S, Na2 shares edges with 4 Na, and corners with 6 Na (Na–S–Na 169 to 176°) and 8 Ge. Through its 3 S, Ge shares edges with 2 Na, and corners with 4 Na and 2 Ge (Ge–S–Ge 103°).", "Another structure of this formula, one built by analogy with a form of LiGeSe₂, in space group P-1, lies 13 meV per atom below the crystal. That structure has a formation energy of −0.836 eV per atom and 24.6 Å³ per atom, and is listed with 24 atoms in its primitive cell. On its own mesh of k-points, that structure's gap is 2.3 eV in r²SCAN.", "The Na₂Ge₂S₅ in the mixture lies 7 meV per atom below a measured form, which is in space group Cmcm (COD 1538474).", "The relaxed crystal is itself among the listed phases, one from Alexandria.", "No moments survive from a start with parallel spins.", "The band gap is direct, at the zone-boundary point k = (0, 0, 0.5). The valence bands are as high at Γ, to within 0.01 eV. Here k is in the reciprocal axes of the conventional cell."]}, "run_times": {"relaxation_and_ground_state": ["The learned potential PET-MAD, first guess at the structure, which DFT may not use (8 atoms): 14 s on 4 vCPUs (AMD EPYC).", "r²SCAN single point, 2 runs (8 atoms): 9 s (50 k-points, spin-polarised) and 10 s (200 k-points) on 4 vCPUs (AMD EPYC).", "r²SCAN relaxation (8 atoms, 50 k-points, 7 steps): 9 s on 4 vCPUs (AMD EPYC).", "r²SCAN single point with band energies, 2 runs (8 atoms, 50 k-points): 7 s (bands at 21 k-points) and 16 s (bands at 120 k-points) on 4 vCPUs (AMD EPYC).", "Together these used 4.3 vCPU-minutes."]}}